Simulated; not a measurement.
{"formula": "CaGa4O7", "space_group": "C2/c", "property": "band gap", "method": {"name": "HSE06, without phonons or spin–orbit coupling, but for the values that name the coupling", "program": "dft"}, "values": {"band_gap_eV": 4.48, "gap_type": "direct", "valence_top_at": "Γ", "conduction_bottom_at": "Γ", "least_direct_gap_eV": 4.48, "band_gap_with_spin_orbit_eV": 4.48}, "structure": {"cell": {"a": 13.112, "b": 9.119, "c": 5.617, "beta": 104.76}, "sites": [["Ca", "4e", 0, 0.2067, 0.25], ["Ga", "8f", 0.121, 0.4365, 0.7447], ["Ga", "8f", 0.16, 0.0853, 0.8135], ["O", "4e", 0, 0.4641, 0.25], ["O", "8f", 0.1136, 0.2499, 0.6355], ["O", "8f", 0.1141, 0.0659, 0.0936], ["O", "8f", 0.1929, 0.4384, 0.08]], "relaxed_in": "r²SCAN", "starting_structure": "a measured one from the Crystallography Open Database"}, "ground_state": {"method": "r²SCAN", "program": "dft", "energy_above_hull_meV_per_atom": 0, "band_gap_eV": 3.33, "magnetic_order": "none"}, "notes_on_the_results": {"notes": ["Spin–orbit coupling doesn't change the gap in r²SCAN on this structure, and so is taken not to change HSE06's."], "on_the_method": {"known_error": "In our tests on crystals other than halides to which it gave 4 to 6 eV, HSE06 missed 14 measured band gaps by 0.4 eV on average, nearly always too narrow, and 28 edges of absorption by as much, either way."}}, "run_times": {"this_property": ["HSE06 single point with band energies (24 atoms, 24 k-points, bands at 1 k-point): 2.5 min on 16 vCPUs (Intel Xeon).", "r²SCAN+SOC single point with band energies (24 atoms, 32 k-points, with a search for the band edges): 13 min on 16 vCPUs (Intel Xeon).", "Together these used 4.1 vCPU-hours.", "Of these, the runs added for a study of the band edges with spin–orbit coupling used 3.4 vCPU-hours."]}}